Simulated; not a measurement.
{"material": "Au(001) on LaAlO₃(11−20) (rhombohedral perovskite structure)", "family": "metal films on oxides and halides", "design": {"metal": "Au(001)", "substrate": "LaAlO3(11-20)"}, "interface": "Au(001) on LaAlO₃(11−20) (rhombohedral perovskite structure)", "metal_structure": "fcc", "model": "A clean film on a clean face, at 0 K. It is strained to a common cell with at least six of its atoms to a layer, and never to a smaller one or a multiple of that, even where the two lattices match, so it usually meets the face at many different sites. The work of adhesion is the work to part them, or twice the metal's surface energy if that is less. The contact angle follows from it by the Young–Dupré equation.", "method": "r²SCAN+rVV10 with PAW at 450 eV, in the DFT code. The learned potential PET-MAD searched for the face's reconstruction and the film's placing, and DFT relaxed the lowest that it found, with the ceramic's lower half held and the film's outer layers rigid. There is no dipole correction. Each material's crystal and surface energy, and an insulator's band edges, were calculated once beforehand, and aren't among this design's timed runs.", "check_against_measurements": {"summary": "The work of adhesion was compared with published wetting, mostly read at second hand (Harding 1970, Ogino 1973, Li 1992, Gladkikh 2015, and others). Nearly all is of liquid drops, whose works were divided by 0.78, the median ratio of the liquids' measured tensions to the calculated surface energies. On 46 pairs, changes were 0.73 J/m² off, against 0.84 for predicting none, but changes of substrate alone were no better than predicting none, and Fe, Co and Ni on silica came out about 1 J/m² too low. So the least change is supported only for a change of metal. A single contact angle, fitted to all pairs, does better, at 0.60. Pairs that reacted in the laboratory were left out, though some are allowed here, such as Ti on MgO. The angle was not scored, and the height and the barrier are unchecked. Three pairs that were found later, on Y₂O₃ and BaTiO₃, were missed by 0.4 to 0.6 J/m², and leave those figures nearly as they are. Only 16 of the listed crystals were compared, so the rest are unchecked, as are films of Sb, Bi and compounds.", "properties": {"work of adhesion": {"bar": "missed, with an error in a change of 0.73 J/m² where at most 0.45 was allowed, and 73% of signs right where 80% were needed", "least_change_taken_as_resolved": "0.8 J/m²"}}, "failed": {"a work of adhesion's change between two substrates": "an error in a change of 0.68 J/m², against a bar of 0.45 and 0.60 for predicting no change"}}, "known_limit": "The work to part is the strained film's, while the metal's surface energy is the unstrained one. The contact angle, the cap on the work of adhesion and any interface energy therefore mix the two, and may be biased where the strain changes the film's area by over 5%, as it does in this cell. The size of that bias wasn't calculated.", "work_of_adhesion_J_per_m2": 0.94, "work_to_part_J_per_m2": 0.94, "work_to_part_before_sides_relax_J_per_m2": 1.02, "work_to_part_by_PET_MAD_J_per_m2": 0.49, "given_back_as_sides_relax_J_per_m2": {"film": 0.03, "ceramic": 0.05}, "contact_angle_degrees": 109, "metal_surface_energy_J_per_m2": 1.39, "ceramic_surface_energy_mean_of_both_faces_J_per_m2": 1.86, "first_layer_above_highest_ceramic_atom_angstrom": 2.01, "first_layer_to_nearest_ceramic_atom": {"Au–O": {"least_angstrom": 2.26, "mean_angstrom": 2.73, "film_atoms": 9, "film_atoms_near_the_least": 4, "near_means_within_angstrom": 0.35}, "Au–La": {"least_angstrom": 3.36, "mean_angstrom": 3.52, "film_atoms": 9, "film_atoms_near_the_least": 7, "near_means_within_angstrom": 0.35}, "Au–Al": {"least_angstrom": 3.48, "mean_angstrom": 3.64, "film_atoms": 9, "film_atoms_near_the_least": 7, "near_means_within_angstrom": 0.35}}, "in_the_top_angstrom_of_a_cell_of_the_bare_face": "3 O and 2 La", "area_angstrom2": 80.8, "film_principal_strains": [0.0635, 0.0047], "angle_as_laid_between_film_shortest_in_plane_bond_and_face_shortest_repeat_degrees": 35.2, "k_mesh": [3, 3, 1], "electron_barrier_with_HSE06_edges_eV": 1.91, "ceramic_HSE06_gap_on_its_mesh_eV": 5.29, "barrier_range_over_the_middle_atoms_eV": 0.31, "barrier_definition": "The bulk's HSE06 conduction edge, lined up on the electrostatic potential at the slab's middle atoms, less the slab's r²SCAN+rVV10 Fermi level. The range is the span of those atoms' line-ups. That span is between single sites of a thin, relaxed slab, and isn't the mean's error. In 173 test designs the innermost atoms alone moved the mean by at most about 0.25 eV.", "bulk_HSE06_and_r2SCAN_edges_seconds_on_16_CPUs": 36, "crystals": ["LaAlO₃ is indexed in R-3c, with a = 5.353 Å, c = 13.077 Å, as DFT relaxed it. It started from the Crystallography Open Database's entry 1521190, which PET-MAD relaxed first."], "structure_relaxed_by_PET_MAD": {"cell_angstrom": [[-7.55, -5.344, 0.0], [7.577, -5.344, 0.0], [0.0, 0.0, 29.181]], "elements": ["O", "O", "O", "O", "O", "O", "La", "La", "La", "La", "Al", "Al", "Al", "Al", "O", "O", "O", "O", "O", "O", "O", "O", "O", "O", "O", "O", "La", "La", "La", "La", "Al", "Al", "Al", "Al", "O", "O", "O", "O", "O", "O", "O", "O", "O", "O", "O", "O", "La", "La", "La", "La", "Al", "Al", "Al", "Al", "O", "O", "O", "O", "O", "O", "O", "O", "O", "O", "O", "O", "La", "La", "La", "La", "Al", "Al", "Al", "Al", "O", "O", "O", "O", "O", "O", "Au", "Au", "Au", "Au", "Au", "Au", "Au", "Au", "Au", "Au", "Au", "Au", "Au", "Au", "Au", "Au", "Au", "Au", "Au", "Au", "Au", "Au", "Au", "Au", "Au", "Au", "Au", "Au", "Au", "Au", "Au", "Au", "Au", "Au", "Au", "Au"], "positions_angstrom": [[-3.793, -3.673, 5.5], [3.771, -3.673, 5.5], [0.038, -7.019, 5.5], [0.024, -1.675, 5.5], [5.686, -5.346, 6.412], [-1.878, -5.346, 6.412], [-1.884, -2.674, 6.418], [-1.871, -8.017, 6.418], [1.911, -8.018, 6.457], [1.898, -2.674, 6.457], [-0.005, -5.563, 6.594], [-0.018, -0.22, 6.594], [-3.751, -5.128, 6.594], [3.813, -5.128, 6.594], [-5.66, -5.345, 6.539], [1.904, -5.345, 6.539], [3.851, -6.776, 7.615], [-3.713, -6.776, 7.615], [-0.043, -3.914, 7.616], [-0.029, -9.258, 7.616], [-0.064, -1.2, 8.091], [-0.05, -6.543, 8.091], [-3.705, -4.147, 8.091], [3.859, -4.147, 8.091], [1.911, -8.016, 9.063], [1.898, -2.672, 9.063], [-5.66, -5.345, 9.209], [1.904, -5.345, 9.209], [-1.877, -5.345, 9.22], [5.687, -5.345, 9.22], [3.789, -8.01, 9.187], [3.776, -2.667, 9.187], [0.019, -2.679, 9.187], [0.033, -8.022, 9.187], [-1.884, -2.672, 9.292], [-1.871, -8.016, 9.292], [0.13, -9.426, 10.464], [0.116, -4.082, 10.464], [3.693, -6.605, 10.464], [-3.871, -6.605, 10.464], [0.123, -6.754, 10.614], [0.109, -1.411, 10.614], [-3.878, -3.933, 10.614], [3.686, -3.933, 10.614], [5.688, -5.351, 11.791], [-1.882, -5.342, 11.797], [-1.888, -2.669, 11.841], [-1.874, -8.017, 11.838], [1.908, -8.015, 11.853], [1.891, -2.669, 11.854], [0.027, -5.338, 11.894], [-7.532, -5.34, 11.895], [-3.791, -5.348, 11.892], [3.782, -5.349, 11.895], [-5.661, -5.344, 12.018], [1.904, -5.34, 12.022], [3.865, -6.832, 13.004], [-3.705, -6.823, 12.998], [-0.068, -3.855, 13.004], [-0.041, -9.207, 12.996], [-3.731, -4.147, 13.493], [3.848, -4.151, 13.474], [-0.038, -1.195, 13.496], [-0.031, -6.539, 13.471], [1.904, -8.014, 14.484], [1.902, -2.69, 14.483], [-5.668, -5.334, 14.69], [1.902, -5.343, 14.644], [-1.887, -5.345, 14.644], [5.691, -5.346, 14.672], [3.81, -7.869, 14.478], [-3.745, -7.875, 14.45], [-0.007, -2.817, 14.482], [-0.002, -8.157, 14.453], [-1.888, -2.669, 14.631], [-1.872, -8.009, 14.582], [0.014, -9.567, 15.603], [0.028, -4.285, 15.572], [3.77, -6.41, 15.58], [-3.773, -6.466, 15.6], [2.243, -13.874, 17.739], [0.496, -11.684, 17.67], [6.461, -14.507, 17.664], [4.791, -12.081, 17.656], [3.13, -9.6, 17.703], [8.95, -12.758, 17.735], [7.26, -10.465, 17.66], [-1.955, -13.314, 17.726], [3.977, -16.123, 17.645], [1.839, -15.979, 19.64], [0.13, -13.649, 19.667], [-1.538, -11.223, 19.653], [4.39, -14.192, 19.6], [2.671, -11.784, 19.628], [0.966, -9.493, 19.639], [6.823, -12.405, 19.614], [5.181, -10.037, 19.659], [3.511, -7.598, 19.659], [2.248, -13.891, 21.631], [0.561, -11.516, 21.631], [6.452, -14.484, 21.631], [4.765, -12.11, 21.631], [3.078, -9.735, 21.631], [8.968, -12.703, 21.631], [7.282, -10.328, 21.631], [-1.955, -13.297, 21.631], [3.935, -16.266, 21.631], [1.833, -15.969, 23.681], [0.146, -13.594, 23.681], [-1.54, -11.219, 23.681], [4.35, -14.188, 23.681], [2.663, -11.813, 23.681], [0.976, -9.438, 23.681], [6.867, -12.406, 23.681], [5.18, -10.032, 23.681], [3.493, -7.657, 23.681]]}, "structure_relaxed_by_DFT": {"cell_angstrom": [[-7.55, -5.344, 0.0], [7.577, -5.344, 0.0], [0.0, 0.0, 29.181]], "elements": ["O", "O", "O", "O", "O", "O", "La", "La", "La", "La", "Al", "Al", "Al", "Al", "O", "O", "O", "O", "O", "O", "O", "O", "O", "O", "O", "O", "La", "La", "La", "La", "Al", "Al", "Al", "Al", "O", "O", "O", "O", "O", "O", "O", "O", "O", "O", "O", "O", "La", "La", "La", "La", "Al", "Al", "Al", "Al", "O", "O", "O", "O", "O", "O", "O", "O", "O", "O", "O", "O", "La", "La", "La", "La", "Al", "Al", "Al", "Al", "O", "O", "O", "O", "O", "O", "Au", "Au", "Au", "Au", "Au", "Au", "Au", "Au", "Au", "Au", "Au", "Au", "Au", "Au", "Au", "Au", "Au", "Au", "Au", "Au", "Au", "Au", "Au", "Au", "Au", "Au", "Au", "Au", "Au", "Au", "Au", "Au", "Au", "Au", "Au", "Au"], "positions_angstrom": [[-3.793, -3.673, 5.5], [3.771, -3.673, 5.5], [0.038, -7.019, 5.5], [0.024, -1.675, 5.5], [5.686, -5.346, 6.412], [-1.878, -5.346, 6.412], [-1.884, -2.674, 6.418], [-1.871, -8.017, 6.418], [1.911, -8.018, 6.457], [1.898, -2.674, 6.457], [-0.005, -5.563, 6.594], [-0.018, -0.22, 6.594], [-3.751, -5.128, 6.594], [3.813, -5.128, 6.594], [-5.66, -5.345, 6.539], [1.904, -5.345, 6.539], [3.851, -6.776, 7.615], [-3.713, -6.776, 7.615], [-0.043, -3.914, 7.616], [-0.029, -9.258, 7.616], [-0.064, -1.2, 8.091], [-0.05, -6.543, 8.091], [-3.705, -4.147, 8.091], [3.859, -4.147, 8.091], [1.911, -8.016, 9.063], [1.898, -2.672, 9.063], [-5.66, -5.345, 9.209], [1.904, -5.345, 9.209], [-1.877, -5.345, 9.22], [5.687, -5.345, 9.22], [3.789, -8.01, 9.187], [3.776, -2.667, 9.187], [0.019, -2.679, 9.187], [0.033, -8.022, 9.187], [-1.884, -2.672, 9.292], [-1.871, -8.016, 9.292], [0.13, -9.426, 10.464], [0.116, -4.082, 10.464], [3.693, -6.605, 10.464], [-3.871, -6.605, 10.464], [0.123, -6.754, 10.614], [0.109, -1.411, 10.614], [-3.878, -3.933, 10.614], [3.686, -3.933, 10.614], [5.689, -5.349, 11.793], [-1.881, -5.339, 11.793], [-1.886, -2.672, 11.851], [-1.87, -8.017, 11.846], [1.913, -8.02, 11.86], [1.895, -2.67, 11.858], [0.027, -5.338, 11.892], [-7.53, -5.341, 11.892], [-3.79, -5.347, 11.891], [3.78, -5.349, 11.893], [-5.661, -5.344, 12.016], [1.903, -5.344, 12.016], [3.866, -6.833, 13.001], [-3.705, -6.826, 12.986], [-0.06, -3.856, 13.002], [-0.038, -9.208, 12.99], [-3.732, -4.14, 13.478], [3.841, -4.143, 13.46], [-0.04, -1.206, 13.478], [-0.036, -6.546, 13.463], [1.903, -8.007, 14.471], [1.903, -2.682, 14.473], [-5.665, -5.344, 14.678], [1.901, -5.345, 14.622], [-1.89, -5.337, 14.635], [5.696, -5.352, 14.639], [3.807, -7.866, 14.483], [-3.743, -7.869, 14.441], [-0.004, -2.821, 14.482], [-0.002, -8.164, 14.448], [-1.888, -2.674, 14.616], [-1.874, -8.015, 14.567], [0.014, -9.579, 15.581], [0.034, -4.287, 15.557], [3.773, -6.397, 15.557], [-3.769, -6.449, 15.566], [2.29, -13.829, 17.604], [0.472, -11.726, 17.552], [6.449, -14.506, 17.586], [4.806, -12.096, 17.606], [3.196, -9.555, 17.572], [8.956, -12.766, 17.606], [7.255, -10.524, 17.603], [-1.934, -13.327, 17.601], [3.98, -16.07, 17.578], [1.852, -15.973, 19.498], [0.152, -13.663, 19.534], [-1.529, -11.238, 19.515], [4.385, -14.174, 19.51], [2.656, -11.763, 19.497], [1.001, -9.499, 19.494], [6.86, -12.442, 19.517], [5.193, -10.031, 19.534], [3.52, -7.592, 19.527], [2.258, -13.896, 21.446], [0.571, -11.521, 21.446], [6.462, -14.49, 21.446], [4.775, -12.115, 21.446], [3.088, -9.74, 21.446], [8.978, -12.709, 21.446], [7.291, -10.334, 21.446], [-1.946, -13.303, 21.446], [3.945, -16.271, 21.446], [1.843, -15.974, 23.496], [0.156, -13.6, 23.496], [-1.531, -11.225, 23.496], [4.36, -14.193, 23.496], [2.673, -11.818, 23.496], [0.986, -9.443, 23.496], [6.876, -12.412, 23.496], [5.19, -10.037, 23.496], [3.503, -7.662, 23.496]]}, "run_times": ["search of a film's placings with PET-MAD (116 atoms): 78 s on 16 vCPUs (AMD EPYC).", "r²SCAN+rVV10 relaxation of a slab, 5 runs (36 to 116 atoms): 57 to 279 s each on 16 vCPUs (AMD EPYC, Intel Xeon).", "r²SCAN+rVV10 levels of a slab (116 atoms): 119 s on 16 vCPUs (Intel Xeon)."]}